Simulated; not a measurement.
{"formula": "SrMgGe", "space_group": "P4/nmm", "property": "orbital make-up of the electronic states", "method": {"name": "r²SCAN, with Löwdin's projections of the states", "program": "our DFT code", "known_error": "In our tests on 61 crystals, our DFT code and VASP agreed within 0.05 eV on a centre and 1 point on a share nine times in ten, but another choice of orbitals often changes a share by 10 to 60% of itself, and typically moves a centre by 0.1 eV, or by 0.3 for an early metal's d and 0.7 for a metal's p."}, "notes": ["Our DFT code projects the states on free atoms' orbitals, made orthogonal by Löwdin's method, and our own script averages over energy, so counts and shares are approximate.", "A shell's centre is the mean energy of the middle 80% of its filled states, over all its element's atoms, and its marks are the means around their 10% and 90% points. Its count includes its share of the bonds, so a formally empty shell has one too.", "Energies are from the Fermi level, and states are counted down to −17 eV. A shell may have gaps between its marks, so its centre is a mean and needn't be a level. Weight in a distant band can pull a mark far out, and the centre too.", "Densities of states are of both spins, and are converged to about 5%, except beside narrow peaks and in dips. Those at the Fermi level are averaged over about 0.1 eV, so beside a steep edge they take in its tail.", "The rest of the states lies in shells that aren't named, such as most elements' outer s, or in no orbital, as between the atoms. Most metals' empty p shells aren't projected on, so their neighbours' counts and shares take in part of that weight.", "The empty d shell of Sr is projected on for the shares, and not for the counts.", "The d shell of Sr is wide enough to take in part of the neighbours' states, so its weight at the Fermi level can be too high."], "caution": "The crystal's structure or ground state is in some doubt; see the notes after the results.", "structure": {"origin_choice": 2, "cell": {"a": 4.555, "c": 7.567}, "sites": [["Sr", "2c", 0.25, 0.25, 0.3406], ["Mg", "2a", 0.75, 0.25, 0], ["Ge", "2c", 0.25, 0.25, 0.7806]], "relaxed_in": "r²SCAN", "starting_structure": "a calculated one from the Open Quantum Materials Database"}, "values": {"filled_shells": {"Ge 4s": {"electrons_per_atom": 1.7, "centre_eV": -8.31, "lower_mark_eV": -8.9, "upper_mark_eV": -5.7}, "Ge 4p": {"electrons_per_atom": 4.5, "centre_eV": -2.01, "lower_mark_eV": -3.7, "upper_mark_eV": -0.8}}, "states_at_the_fermi_level_per_eV_per_atom": 0.019, "mean_states_per_eV_per_atom_in_ranges_from_the_fermi_level": {"−1.5 to 0 eV": 0.4, "−0.3 to 0 eV": 0.059, "0 to 0.3 eV": 0.014, "0 to 1.5 eV": 0.43}, "shares_at_the_fermi_level_percent": {"Ge 4p": 74, "Sr 4d": 20, "the rest": 6}, "states_at_the_fermi_level_per_eV_per_atom_of_its_element": {"Sr 4d": 0.011, "Ge 4s": 0.0, "Ge 4p": 0.042}}, "ground_state": {"method": "r²SCAN", "program": "our DFT code", "energy_above_hull_meV_per_atom": 0, "magnetic_order": "none"}, "notes_on_the_results": {"notes": ["Within 1.5 eV of the Fermi level the density of states, per eV and atom and averaged over about 0.1 eV, is highest (1.05) at +0.95 eV. Within 1.5 eV of the Fermi level it is lowest (0.011) at +0.05 eV.", "The remaining notes are on the crystal's structure and ground state.", "The ground state's bands, in r²SCAN, touch or overlap only slightly, and that functional can close a real gap."]}, "run_times": {"this_property": ["Our DFT code, r²SCAN single point with density of states, 2 runs (6 atoms, 320 k-points, 2,025-point k-mesh for the density of states): 29 to 31 s each on 4 vCPUs (AMD EPYC).", "Of these, the runs added for the analysis of the shells (methods run: r²SCAN) used 1.9 vCPU-minutes.", "Of these, the runs added for the analysis of the Fermi level (methods run: r²SCAN) used 2.1 vCPU-minutes.", "A calculation may also rest on runs that weren't added for it."]}}